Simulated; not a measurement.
{"material": "amorphous Ta₆₂Ba₁₅Zr₁₃Ge₁₀ oxide", "nominal_atomic_percent": {"Ba": 4.75, "Ge": 3.16, "O": 68.35, "Ta": 19.62, "Zr": 4.11}, "how_its_cells_were_made": "The learned potential PET-MAD-S 1.6 cooled 6 melts of about 102 atoms (starting temperature 4000 to 4500 K) at 88 to 98 K/ps, with its pressure corrected to DFT's, to 45% of their starting temperature, and then to 300 K in a few ps. VASP, in r²SCAN+rVV10 without spin, then relaxed each glass's atoms and volume at 0 K. Springs kept the hot anions from pairing. So fast a quench leaves more disorder than a real glass has, and the composition may really crystallise or unmix.", "cell": "Number 2 of 6. One cell's values scatter about the glass's.", "atoms_in_the_cell": {"Ba": 5, "Ge": 3, "O": 69, "Ta": 20, "Zr": 4}, "structure": {"method": "A learned potential's quench, last relaxed in r²SCAN+rVV10 by our DFT code.", "cubic_cell_side_angstrom": 11.295, "positions_angstrom": {"Ba": [[1.07, 9.12, 4.68], [0.34, 2.84, 6.56], [8.25, 9.4, 8.06], [9.41, 1.89, 10.43], [5.6, 6.92, 4.11]], "Ge": [[5.18, 8.58, 11.08], [8.51, 0.87, 5.26], [7.67, 10.08, 0.82]], "O": [[3.47, 2.05, 2.46], [9.69, 2.04, 4.73], [0.7, 4.09, 0.6], [9.43, 4.68, 4.92], [5.3, 4.54, 2.73], [6.02, 10.02, 0.22], [2.79, 6.94, 4.83], [0.59, 6.11, 9.74], [2.67, 4.3, 3.09], [1.72, 10.66, 9.55], [5.66, 4.87, 10.96], [2.35, 7.3, 7.93], [6.69, 4.81, 5.61], [7.38, 1.67, 6.24], [1.56, 10.3, 2.26], [4.32, 7.9, 1.21], [2.94, 3.27, 10.71], [0.48, 9.13, 7.38], [7.87, 3.14, 2.64], [3.24, 10.91, 4.48], [4.93, 0.89, 6.97], [5.68, 2.2, 4.08], [2.74, 4.58, 8.55], [7.75, 0.09, 3.85], [7.16, 6.11, 1.58], [10.41, 2.07, 2.05], [9.06, 10.66, 5.87], [10.48, 7.9, 1.88], [3.45, 10.76, 0.74], [8.04, 4.19, 0.02], [5.07, 11.07, 2.65], [2.23, 1.24, 7.76], [8.1, 6.67, 6.64], [10.23, 10.5, 3.41], [10.61, 0.5, 8.29], [7.96, 9.02, 2.24], [5.9, 2.38, 1.02], [8.43, 7.14, 3.89], [1.25, 1.2, 3.29], [9.66, 5.09, 2.24], [11.28, 6.55, 4.31], [3.12, 10.04, 7.08], [5.7, 9.48, 8.27], [6.94, 9.03, 5.08], [1.34, 8.61, 0.04], [9.03, 6.96, 0.05], [8.02, 5.84, 8.95], [0.14, 3.32, 9.21], [10.95, 10.62, 0.55], [1.32, 1.18, 0.7], [1.92, 6.68, 2.23], [9.81, 8.45, 5.37], [8.72, 9.63, 10.81], [3.11, 2.28, 5.24], [7.4, 3.46, 8.03], [5.13, 2.62, 9.13], [1.09, 0.14, 5.97], [7.43, 0.67, 8.92], [7.96, 0.45, 1.18], [2.96, 5.81, 10.9], [4.67, 7.37, 6.77], [3.81, 8.5, 9.97], [6.37, 7.49, 10.45], [1.66, 4.9, 5.88], [5.13, 5.18, 8.09], [10.47, 8.29, 9.34], [4.25, 4.71, 5.32], [10.83, 6.36, 7.03], [0.31, 3.85, 3.54]], "Ta": [[7.51, 5.97, 10.68], [3.2, 0.66, 6.24], [11.17, 0.29, 2.29], [6.43, 1.73, 7.89], [6.93, 5.15, 7.33], [8.97, 6.77, 2.09], [1.31, 4.35, 10.13], [0.46, 7.37, 8.28], [3.21, 0.17, 2.68], [4.3, 4.13, 9.76], [1.62, 5.67, 4.13], [4.12, 8.73, 7.97], [9.7, 3.5, 3.4], [0.85, 10.98, 7.81], [9.59, 6.54, 5.51], [2.62, 7.26, 0.66], [8.47, 9.41, 4.27], [6.6, 4.02, 1.42], [4.25, 3.38, 4.01], [1.73, 10.69, 0.1]], "Zr": [[3.34, 5.74, 6.84], [6.49, 1.11, 2.55], [10.42, 8.63, 0.0], [1.49, 2.93, 2.04]]}}, "density": {"method": "The volume that VASP's r²SCAN+rVV10 gave after the learned potential's quench.", "known_error": "It was 4% from the measured density (root mean square) in 45 oxide glasses and dense films.", "g_per_cm3": 6.91}, "thermal_conductivity": {"method": "Calculated by the harmonic theory of Allen and Feldman, in r²SCAN+rVV10 without spin, by our plane-wave PAW DFT code. That relaxed the cell's atoms again at its volume, to 0.003 eV/Å, and found its force constants by perturbation theory, at 500 eV and Γ. They were interpolated to 4×4×4 wavevectors, with the long-ranged forces of the Born charges. A mode's diffusivity sums its couplings to the others by the heat flux, and we gave that sum's delta function a Gaussian's standard deviation of 1 meV, which is four spacings of the lower half of the modes. The modes have Bose–Einstein statistics, and the structure is frozen at every temperature. Anharmonicity, the long free paths of sound waves, any electrons' heat and a film's interfaces are left out.", "known_error": "It usually reads low, and it failed its check on films. For about 55 bulk oxide glasses at room temperature, it gave a median 0.8 of the measured value, and 0.65 to 1.1 for eight in ten. About a quarter of those were measured as diffusivities, which we multiplied by our own heat capacities. For 19 oxide and nitride films the median was 0.8 too, but that range was 0.5 to 1.6, and it predicted the changes between one laboratory's films no better than assuming none. In–Zn and In–Ga–Zn oxides read 0.45 to 0.75, and no oxide of Hf or Zr could be checked. Other temperatures are nearly unchecked, and the cold values can be much lower still, as Si₃N₄'s was at 100 K.", "at_300_k_w_per_m_k": 0.573, "along_x_y_and_z_at_300_k_w_per_m_k": [0.558, 0.584, 0.577], "by_temperature_w_per_m_k": {"100 K": 0.306, "150 K": 0.404, "200 K": 0.477, "250 K": 0.532, "300 K": 0.573, "400 K": 0.628, "500 K": 0.66, "600 K": 0.68}}, "dielectric_response": {"method": "Perturbation theory in r²SCAN+rVV10 by our DFT code, on a shifted 2×2×2 mesh, with the ions' part from the harmonic modes at Γ. One soft mode can dominate that part in a cell.", "known_error": "These weren't themselves checked against measurements. In 356 oxide cells both constants were a median 2% above those of a method in VASP, whose static constant erred by about 25% against measured oxides. That one was 1.6 to 1.8 times too high for five of nine films with much La or Zr, and only 0.4 to 0.6 of the four highest measured constants, those of Nb₂O₅, SrTa₂O₆, LaLuO₃ and a bismuth borate.", "electronic_dielectric_constant": 3.97, "static_dielectric_constant": 16.6, "mean_born_charges_e": {"Ba": 2.9, "Ge": 3.68, "O": -2.32, "Ta": 5.67, "Zr": 5.24}}, "run_times": ["r²SCAN+rVV10 relaxation, perturbation theory with a field and Allen–Feldman sums in our DFT code (101 atoms): 535 s on 16 vCPUs (AMD EPYC)."]}